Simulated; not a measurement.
{"formula": "Ni9Ge2Si", "space_group": "P4/mmm", "property": "relaxed structure and formation energy", "method": {"name": "r²SCAN", "program": "dft", "known_error": "On alloys and other crystals with few anions or none in our tests, it missed measured formation enthalpies by 0.05 eV per atom and volumes by 1.5% on average. Its competing phases and elements may have used any of our builds. Put on one zero, their energies agreed within 0.13 meV per atom in nine of ten, but about one magnetic run in fifty ended in another state."}, "notes": ["A learned potential took the relaxation's first steps, and DFT finished it. No distortion of lower symmetry was looked for, except any that an order of spins or orbitals brings, so the crystal may be unstable against one.", "The hull is built from a list of measured and predicted phases of these elements, in the same method. Most of those were relaxed by a learned potential and then loosely by DFT, which in a few left the potential's cell as it was.", "In our tests the cohesive energies of 22 transition metals missed by 0.4 eV per atom on average, and a compound carries its elements' errors in proportion.", "The states at the Fermi level are averaged over about 0.1 eV.", "A label such as Ni1 counts that element's sites, in the structure's order.", "The formation energy is relative to ferromagnetic fcc Ni, diamond Ge and diamond Si.", "Our list of phases has no other structure of this formula, so none was compared."], "caution": "Some of these results are doubtful; see the notes after them.", "values": {"formation_energy_eV_per_atom": -0.308, "energy_above_hull_meV_per_atom": 0, "cohesive_energy_eV_per_atom": 4.83, "band_gap_eV": 0.0, "states_at_fermi_level_per_eV_per_atom": 0.49, "unenhanced_sommerfeld_coefficient_mJ_per_K2_per_mol_of_atoms": 1.14, "density_g_per_cm3": 8.98, "volume_Å3_per_atom": 10.81, "magnetic_order": "ferromagnetic", "kind_of_order_is_decided_in_this_method": false, "net_moment_μB_per_formula_unit": 0.31, "dimensions_of_bonding": 3, "is_polar": false, "nearest_neighbours_Å": {"Ni–Ni": 2.44, "Ni–Si": 2.44, "Ni–Ge": 2.48}, "neighbours": {"Ni1": "8 Ni at 2.44 Å and 4 Si at 2.48 Å [cuboctahedron]", "Ni2": "8 Ni (4 at 2.48 and 4 at 2.50 Å) and 4 Ge at 2.50 Å [cuboctahedron]", "Ni3": "4 Ge at 2.48 Å and 8 Ni (4 at 2.50 and 4 at 2.51 Å) [cuboctahedron]", "Ni4": "8 Ni (2 at 2.44, 4 at 2.48 and 2 at 2.51 Å), 2 Si at 2.44 Å and 2 Ge at 2.51 Å [cuboctahedron]", "Ge": "12 Ni (4 at 2.48, 4 at 2.50 and 4 at 2.51 Å) [cuboctahedron]", "Si": "12 Ni (8 at 2.44 and 4 at 2.48 Å) [cuboctahedron]"}, "shortest_distances_of_other_pairs_Å": {"Ge–Si": 3.49, "Ge–Ge": 3.51, "Si–Si": 3.51}, "lowest_mixture_of_other_formulas": [{"formula": "Ni3Ge", "space_group": "Pm-3m", "share_of_atoms": 0.667, "formation_energy_eV_per_atom": -0.244, "structure_is_from": "the Materials Project"}, {"formula": "Ni3Si", "space_group": "Pm-3m", "share_of_atoms": 0.333, "formation_energy_eV_per_atom": -0.437, "structure_is_from": "the Materials Project"}], "energy_above_that_mixture_meV_per_atom": 0}, "structure": {"cell": {"a": 3.51, "c": 10.531}, "sites": [["Ni", "1a", 0, 0, 0], ["Ni", "2e", 0, 0.5, 0.5], ["Ni", "2g", 0, 0, 0.331], ["Ni", "4i", 0, 0.5, 0.161], ["Ge", "2h", 0.5, 0.5, 0.3312], ["Si", "1c", 0.5, 0.5, 0]], "relaxed_in": "r²SCAN", "before_relaxation": {"source": "a calculated one from the Alexandria database", "space_group": "P4/mmm", "cell": {"a": 3.554, "c": 10.656}, "sites": [["Ni", "1a", 0, 0, 0], ["Ni", "2e", 0, 0.5, 0.5], ["Ni", "2g", 0, 0, 0.3309], ["Ni", "4i", 0, 0.5, 0.1607], ["Ge", "2h", 0.5, 0.5, 0.331], ["Si", "1c", 0.5, 0.5, 0]]}}, "notes_on_the_results": {"notes": ["The relaxed crystal is itself among the listed phases, one from Alexandria.", "The magnetic order is undecided, since no order with opposed spins was tried. DFT often gives a metal weak moments that the real one lacks, so this one's may not be real."]}, "run_times": {"relaxation_and_ground_state": ["The learned potential PET-OMat, first guess at the structure, which DFT may not use (12 atoms): 9 s on 4 vCPUs (AMD EPYC).", "r²SCAN single point, 5 runs (12 atoms): from 11 s (256 k-points, light settings) to 21 s (726 k-points) on 4 vCPUs (AMD EPYC), summing to 89 s.", "r²SCAN single point (12 atoms, 726 k-points, spin-polarised): 14 s on 16 vCPUs (AMD EPYC).", "r²SCAN relaxation (12 atoms, 288 k-points, spin-polarised, 5 steps): 21 s on 16 vCPUs (AMD EPYC).", "r²SCAN single point with band energies (12 atoms, 726 k-points, bands at 164 k-points, spin-polarised): 34 s on 16 vCPUs (AMD EPYC).", "Together these used 25 vCPU-minutes."]}}